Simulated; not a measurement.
{"formula": "SrNiAs", "space_group": "P6_3/mmc", "property": "electric field gradients and quadrupole couplings", "method": {"name": "r²SCAN", "program": "dft", "known_error": "In our tests on 74 crystals, none a known magnet or with a U, 83 quadrupole couplings lay typically 10% from the measured ones, but small ones can be far off, and in four salts with nearly degenerate d orbitals Fe's Mössbauer splittings were mostly 1.6 to 3 times too large."}, "notes": ["The gradients are for atoms at rest. Vzz is the tensor's principal value of largest size. A coupling is the size of eQVzz/h, for the isotope's tabulated quadrupole moment Q (Stone, IAEA, INDC(NDS)-0833, 2021).", "The gradients are those of the magnetic state, whose order, uneven filling of the orbitals or slight distortion can give a site a gradient or an asymmetry that the structure's symmetry forbids. Where it makes a site's atoms differ, the largest is given. An NQR line leaves out the hyperfine field of that order, which would split it."], "caution": "Some of these results are doubtful; see the notes after them.", "structure": {"cell": {"a": 4.062, "c": 9.042}, "sites": [["Sr", "2a", 0, 0, 0], ["Ni", "2c", "1/3", "2/3", 0.25], ["As", "2d", "1/3", "2/3", 0.75]], "relaxed_in": "r²SCAN", "starting_structure": "a calculated one from the Open Quantum Materials Database"}, "values": {"sites": {"Sr": {"Vzz_1e21_V_per_m2": -3.8, "asymmetry": 0.0, "isotope": "87Sr", "quadrupole_coupling_size_MHz": 28.0, "highest_NQR_line_MHz": 4.67}, "Ni": {"Vzz_1e21_V_per_m2": null}, "As": {"Vzz_1e21_V_per_m2": -2.24, "asymmetry": 0.0, "Vzz_axis": "along c", "isotope": "75As", "quadrupole_coupling_size_MHz": 16.9, "highest_NQR_line_MHz": 8.44}}}, "ground_state": {"method": "r²SCAN", "program": "dft", "energy_above_hull_meV_per_atom": 10, "magnetic_order": "ferromagnetic", "kind_of_order_is_decided_in_this_method": false}, "notes_on_the_results": {"notes": ["In 10²¹ V/m², Vzz comes out as +0.23 (asymmetry 0.00) at Ni. That isn't given as a value, since it changes much with the k-points.", "At As, a coarser mesh of k-points changes the gradient by 5%.", "By Löwdin's projections, As's p orbital along the axis of Vzz holds 1.40 electrons, and the two across it 1.30 each on average. These counts move charge from anions to cations, so they compare only between sites with like neighbours, and to about 0.03 electron. In our tests an imbalance of under 0.2 electron followed the gradient poorly.", "At Sr, a coarser mesh of k-points may change the gradient by up to a quarter, or by 0.04 × 10²¹ V/m² where it is small.", "The remaining notes are on the crystal's structure and ground state.", "The magnetic order is undecided, since the lowest states are too close to rank with confidence. DFT often gives a metal weak moments that the real one lacks, so this one's may not be real."]}, "run_times": {"this_property": ["r²SCAN single point with electric field gradients, 2 runs (6 atoms, spin-polarised): 20 s (1,792 k-points) and 53 s (3,600 k-points) on 16 vCPUs (AMD EPYC).", "r²SCAN single point (6 atoms, 864 k-points, spin-polarised): 58 s on 4 vCPUs (AMD EPYC).", "Together these used 23 vCPU-minutes."]}}